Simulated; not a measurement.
{"formula": "Ti3Zn2In2", "space_group": "Cmmm", "property": "a calculation that gave no result", "of": {"calculation": "magnetocrystalline anisotropy", "settings": {"functional": "r2SCAN", "self-consistent": false}}, "method": {"name": "magnetocrystalline anisotropy, for the crystal as relaxed in r²SCAN", "program": "dft"}, "notes": ["The remaining notes are on the crystal's structure and ground state.", "r²SCAN can give a metal moments that are too large, or that the real one lacks, and can choose the wrong order."], "structure": {"cell": {"a": 4.255, "b": 19.197, "c": 2.972}, "sites": [["Ti", "2a", 0, 0, 0], ["Ti", "4i", 0, 0.1584, 0], ["Zn", "4j", 0, 0.2815, 0.5], ["In", "4j", 0, 0.4209, 0.5]], "relaxed_in": "r²SCAN", "starting_structure": "a calculated one from the Alexandria database"}, "ground_state": {"method": "r²SCAN", "program": "dft", "energy_above_hull_meV_per_atom": 24, "magnetic_order": "antiferromagnetic"}, "notes_on_the_results": {"notes": ["The anisotropy is not settled, since the spins' response to spin–orbit coupling could not be solved."]}, "run_times": {"this_calculation": ["r²SCAN single point with force-theorem magnetic anisotropy, stopped by an error (14 atoms, 192 k-points, spin-polarised): 67 s on 16 vCPUs (AMD EPYC)."]}}